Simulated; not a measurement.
{"formula": "PuNi4", "space_group": "C2/m", "property": "electric field gradients and quadrupole couplings", "method": {"name": "r²SCAN", "program": "our DFT code", "known_error": "In our tests on 74 crystals, none a known magnet or with a U, 83 quadrupole couplings lay typically 10% from the measured ones, but small ones can be far off, and in four salts with nearly degenerate d orbitals Fe's Mössbauer splittings were mostly 1.6 to 3 times too large."}, "notes": ["The gradients are for atoms at rest. Vzz is the tensor's principal value of largest size. A coupling is the size of eQVzz/h, for the isotope's tabulated quadrupole moment Q (Stone, IAEA, INDC(NDS)-0833, 2021). A site's number counts its element's sites in the structure's order.", "Spin–orbit coupling is left out, which can move the gradients at and beside Pu. In our tests it moved some heavy elements' by next to nothing, and Bi's in Bi₂Se₃ by over half.", "The gradient at Ni1, Ni2, Ni3 and Ni4 is less sure than the known error says. In our repeats of gradients over 0.3 × 10²¹ V/m² that passed our other checks, our DFT code's and VASP's sizes differed by over a quarter at 17 of 48 sites of Ni and 12 of 44 of Ir, against 4% of all others.", "The remaining notes are on the crystal's structure and ground state.", "A partly filled 5f shell has several states in r²SCAN, and a calculation can end in one that is up to 0.1 eV per atom above the lowest, with another gap and another ranking of the magnetic orders. In our tests, r²SCAN's volumes for metals with moments on plutonium ran from 6% too small to 10% too large.", "The ground state's moments on plutonium are the spins alone, without the orbital moments that spin–orbit coupling brings. The real moments on plutonium, and their order, may be quite different, and in many such metals they vanish.", "DFT can miss strong correlation in the 5f bands of plutonium, so the real states at the Fermi level may be quite different.", "r²SCAN can give a metal moments that are too large, or that the real one lacks, and can choose the wrong order."], "caution": "Some of these results are doubtful; see the notes after them.", "values": {"sites": {"Pu1": {"Vzz_1e21_V_per_m2": null}, "Pu2": {"Vzz_1e21_V_per_m2": null}, "Ni1": {"Vzz_1e21_V_per_m2": -2.3, "asymmetry": 0.28, "isotope": "61Ni", "quadrupole_coupling_size_MHz": 9.0, "highest_NQR_line_MHz": 4.56}, "Ni2": {"Vzz_1e21_V_per_m2": -4.3, "asymmetry": 0.57, "Vzz_axis": "along b", "isotope": "61Ni", "quadrupole_coupling_size_MHz": 16.8, "highest_NQR_line_MHz": 8.86}, "Ni3": {"Vzz_1e21_V_per_m2": -3.01, "asymmetry": 0.74, "isotope": "61Ni", "quadrupole_coupling_size_MHz": 11.8, "highest_NQR_line_MHz": 6.41}, "Ni4": {"Vzz_1e21_V_per_m2": -4.48, "asymmetry": 0.55, "isotope": "61Ni", "quadrupole_coupling_size_MHz": 17.6, "highest_NQR_line_MHz": 9.22}}}, "structure": {"cell": {"a": 4.847, "b": 8.425, "c": 10.086, "beta": 99.25}, "sites": [["Pu", "2a", 0, 0, 0], ["Pu", "4i", 0.1253, 0, 0.3566], ["Ni", "4g", 0, 0.336, 0], ["Ni", "4i", 0.4327, 0, 0.7991], ["Ni", "8j", 0.1308, 0.3245, 0.4035], ["Ni", "8j", 0.1856, 0.2502, 0.8035]], "relaxed_in": "r²SCAN", "starting_structure": "a measured one from the Crystallography Open Database"}, "ground_state": {"method": "r²SCAN", "program": "our DFT code", "energy_above_hull_meV_per_atom": 1, "magnetic_order": "ferrimagnetic"}, "notes_on_the_results": {"notes": ["In 10²¹ V/m², Vzz comes out as +22.7 (asymmetry 0.13) at Pu1 and +29.7 (asymmetry 0.12) at Pu2. That isn't given as a value, since the f shell may be partly filled, and this calculation can't be relied on for which of its orbitals are filled.", "By Löwdin's projections, Ni2's d orbitals hold 8.81 electrons, and dxy + dx²−y² − (dxz + dyz)/2 − dz² is +0.05, with z along the axis of Vzz; Ni3's d orbitals hold 8.81 electrons, and dxy + dx²−y² − (dxz + dyz)/2 − dz² is +0.04, with z along the axis of Vzz; Ni4's d orbitals hold 8.81 electrons, and dxy + dx²−y² − (dxz + dyz)/2 − dz² is +0.03, with z along the axis of Vzz. These counts move charge from anions to cations, so they compare only between sites with like neighbours, and to about 0.03 electron. A positive imbalance makes Vzz more positive, but uneven p orbitals, which aren't counted, often outweigh it.", "The gradients are those of the magnetic state, whose order, uneven filling of the orbitals or slight distortion can give a site a gradient or an asymmetry that the structure's symmetry forbids. Where it makes a site's atoms differ, the largest is given. Vzz runs from −2.30 to −2.15 at Ni1, from −4.30 to −3.89 at Ni2, from −3.01 to +2.85 at Ni3, from −4.48 to −3.86 at Ni4 and from +27.9 to +29.7 at Pu2. An NQR line leaves out the hyperfine field of that order, which would split it.", "The remaining notes are on the crystal's structure and ground state.", "A distortion to a lower symmetry shifts atoms by up to 0.01 Å, which is averaged out in the structure that is given."]}, "run_times": {"this_property": ["Our DFT code, r²SCAN single point with electric field gradients, with its SCF unconverged, 2 runs (30 atoms, spin-polarised): 13 min (140 k-points) and 52 min (270 k-points) on 16 vCPUs.", "Our DFT code, r²SCAN single point with electric field gradients (30 atoms, 270 k-points, spin-polarised): 90 min on 16 vCPUs (AMD EPYC).", "Our DFT code, r²SCAN single point with electric field gradients (30 atoms, 140 k-points, spin-polarised): 61 min on 32 vCPUs (Intel Xeon).", "Our DFT code, r²SCAN single point, with its SCF unconverged (30 atoms, 240 k-points, spin-polarised): 38 min on 16 vCPUs (AMD EPYC).", "Our DFT code, r²SCAN single point, out of memory (30 atoms, 240 k-points, spin-polarised): 5 s on 32 vCPUs (AMD EPYC).", "Our DFT code, r²SCAN single point (30 atoms, 240 k-points, spin-polarised): 54 min on 16 vCPUs (AMD EPYC).", "Together these used 99 vCPU-hours."]}}